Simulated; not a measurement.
{"formula": "Cs2BeF4", "space_group": "P2_1/c", "property": "point defect", "of": {"defect": "F vacancy", "site": ["F", "4e", 0.0264, 0.6589, 0.4213]}, "method": {"name": "r²SCAN supercell at one k-point, searched from several starting structures in PBEsol, corrected for its size, and set against HSE06's band edges", "program": "VASP 6.6.1, with our DFT code for the band edges and the permittivity, and pydefect 0.10.1 for the correction", "known_error": "Seven anion vacancies' levels were 0.6 eV from measured ones on average; formation energies were 0.5 eV off for Schottky and Frenkel pairs, nearly all in halides, and a like calculation of neutral oxygen vacancies was 0.8 eV off."}, "notes": ["The remaining notes are on the crystal's structure and ground state.", "The gap of a halide in r²SCAN is typically 25 to 35% too narrow, by our tests."], "caution": "Some of these results are doubtful; see the notes after them.", "values": {"host_band_gap_eV": 8.52, "stable_charges": [1, 0, -1], "transition_levels": [{"charges": "+1/0", "above_valence_band_eV": 7.06, "below_conduction_band_eV": 1.47}, {"charges": "0/-1", "above_valence_band_eV": 8.35, "below_conduction_band_eV": 0.17}], "formation_energy_with_fermi_level_at_valence_band_top_eV": {"+1": -5.78, "0": 1.28, "-1": 9.63}, "formation_energy_with_fermi_level_in_mid_gap_eV": -1.51, "growth_for_these_energies": {"favours_the_defect": "most", "chemical_potentials_from_elements_at_0_K_eV": {"F": -5.63}, "in_equilibrium_with": ["elemental Be", "solid Cs₃BeF₅ (structure by analogy)"]}, "opposite_growth": {"chemical_potentials_from_elements_at_0_K_eV": {"F": -1.09}, "in_equilibrium_with": ["F₂ gas at 1000 K and 1 bar"], "adds_to_formation_energy_eV": 4.54}, "unpaired_electrons": {"+1": 0, "0": 1, "-1": 0}, "capture_of_a_carrier": {"charge_before": 0, "captures": "hole", "zero_phonon_line_eV": 7.06, "relaxation_energy_eV": 1.56, "mean_phonon_energy_meV": 63, "huang_rhys_factor": null, "classical_barrier_to_nonradiative_capture_eV": 4.84, "emission_peak_if_radiative_eV": 5.5, "emission_width_at_300_K_eV": 0.81}}, "structure": {"cell": {"a": 6, "b": 9.622, "c": 11.368, "beta": 119.51}, "sites": [["Cs", "4e", 0.1377, 0.1612, 0.4116], ["Cs", "4e", 0.4173, -0.0364, 0.1858], ["Be", "4e", 0.1757, 0.7171, 0.9063], ["F", "4e", 0.0264, 0.6589, 0.4213], ["F", "4e", -0.0186, 0.6165, 0.7962], ["F", "4e", 0.3232, 0.6384, 0.0444], ["F", "4e", 0.3689, 0.7301, 0.3625]], "relaxed_in": "r²SCAN", "starting_structure": "a guess, made by putting other elements into another crystal's structure, and relaxing or resizing it with learned potentials"}, "ground_state": {"method": "r²SCAN", "program": "our DFT code", "energy_above_hull_meV_per_atom": 23, "magnetic_order": "none"}, "notes_on_the_results": {"notes": ["Charges from +1 to −1 were calculated, in a supercell of 56 atoms whose images lie 11.3 Å apart. There, at one mean-value k-point, away from Γ, VASP relaxed seven defect structures with PBEsol, and then, with r²SCAN, the best at each charge that the defect held. A relaxation stops, often at its first step in the second functional, once it is predicted to gain under 4 meV more in the first or 8 meV in the second, and that gain is counted. One that runs out of steps may have up to 50 meV left. The size correction (after Kumagai and Oba) uses a static permittivity taken as 5.7 to 7.1 by axis. In our DFT code's perturbation theory with r²SCAN a polar vibration is too near zero in frequency to fix the permittivity, and that vibration is taken as real and very soft. Of three sites it is on the one that is lowest at a charge of +1, by 0.03 and 0.05 eV in PBEsol. Its other charges were started only there, and on another site its levels may differ. Of the four sites that F has, only three were calculated.", "Aligned by the mean electrostatic potential, HSE06's valence-band top lies 1.08 eV below r²SCAN's, and its conduction-band bottom 0.14 eV above r²SCAN's, whose gap is 7.30 eV with the supercell's settings. Unless it is said below, a deep level stays put while those edges move, so its depth changes by that edge's shift.", "At a charge of +1, its nearest Be (at first 1.55 Å away) moves about 0.2 Å outwards. At a charge of 0, with one unpaired electron and 43% of the atoms' spin on one Be, its nearest Be (at first 1.55 Å away) moves about 0.15 Å outwards. At a charge of −1, its nearest Be (at first 1.55 Å away) moves about 0.15 Å outwards.", "At a charge of 0 the defect can capture a hole from the valence-band top, which frees 7.06 eV. The atoms then move, by 7.9 amu^½ Å in mass-weighted distance, and give 1.56 eV to phonons, so the emission peaks at 5.50 eV. Of that relaxation, 0.57 eV is the correction for the cell's size, mostly for the ions' polarisation beyond it. The motion and its forces are only those within the cell. By the forces that set off that motion, the phonons' mean energy is 63 meV, and so the Huang–Rhys factor is 25. That makes the band 0.74 eV wide at half its height in the cold, and 0.81 eV at 300 K. The two states' parabolas cross 4.8 eV up, which is the classical barrier to capture without light. Any error in HSE06's gap passes into these energies. Stiff modes rule the phonons' mean energy, and far softer ones the atoms' motion, so that Huang–Rhys factor can't be trusted. In our tests in GaN, this method's emission peaks were 0.15 to 0.9 eV too low.", "F₂ is taken as no richer than at 1000 K and 1 bar, and all else is at 0 K. With the Fermi level less than 5.78 eV above the valence-band top its energy is below zero, so it would form until it had pushed the Fermi level back.", "HSE06 often makes so wide a gap too narrow, by a few tenths of an eV or, in the widest, by over 2 eV, so levels may lie further from one edge or both than is given, and one just inside the true gap may be missed. The edges' error also passes into the formation energies of charged states, and of those with a shallow or localised carrier.", "The remaining notes are on the crystal's structure and ground state.", "The crystal's relaxation moved far from the starting structure.", "The crystal lies 23 meV per atom above another structure of this formula, one from the Materials Project in space group Pnma."]}, "run_times": {"this_property": ["Our DFT code, r²SCAN single point (28 atoms, 16 k-points): 22 s on 4 vCPUs (Intel Xeon).", "Our DFT code, HSE06 single point with band energies (28 atoms, 12 k-points, bands at 1 k-point): 2.5 min on 16 vCPUs (Intel Xeon).", "Our DFT code, r²SCAN single point with band energies (28 atoms, 45 k-points, bands at 4 k-points): 13 s on 16 vCPUs (AMD EPYC).", "Our DFT code, r²SCAN DFPT Γ-point phonons, permittivity and Born charges with their ground state (28 atoms, 16 k-points, further k-points of its own for the field's response): 1.8 min on 16 vCPUs (Intel Xeon).", "pydefect, finite-size charge corrections, 8 runs: 2 to 3 s each on 4 vCPUs, summing to 17 s.", "Its runs, timed or not, include those on the perfect crystal, and any on an element, but not those behind its hull of competing phases."]}}